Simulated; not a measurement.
{"formula": "TlCaGaO4", "space_group": "Cmcm", "property": "effective masses", "method": {"name": "r²SCAN without spin–orbit coupling or phonons, as the bare bands' conductivity masses, averaged over each edge's carriers at 300 K", "program": "The DFT code and BoltzTraP2 26.3.1"}, "notes": ["A carrier's mass is the harmonic mean over directions.", "The distance to the next band is the least at one k-point, among the states within 0.1 eV of the edge.", "Spin–orbit coupling on its heavy atoms can change the masses markedly.", "The remaining notes are on the crystal's structure and ground state.", "The gap in r²SCAN is typically 20 to 30% too narrow, by our tests."], "caution": "Some of these results are doubtful; see the notes after them.", "values": {"electron_mass_mₑ": 0.28, "electron_masses_by_direction_mₑ": {"along c": 0.2, "along b": 0.31, "along a": 0.41}, "electron_density_of_states_mass_mₑ": 0.28, "effective_density_of_conduction_states_at_300_K_per_cm3": 3.8e+18, "conduction_bottom_at": "Γ", "distance_to_the_next_conduction_band_eV": 1.81, "hole_mass_mₑ": 2.9, "hole_masses_by_direction_mₑ": {"along a": 1.1, "along c": 9.4, "along b": 16}, "hole_density_of_states_mass_mₑ": 6.3, "effective_density_of_valence_states_at_300_K_per_cm3": 4e+20, "valence_top_at": "Γ", "distance_to_the_next_valence_band_eV": 0.0}, "structure": {"cell": {"a": 6.083, "b": 9.683, "c": 6.717}, "sites": [["Tl", "4c", 0, 0.3331, 0.25], ["Ca", "4a", 0, 0, 0], ["Ga", "4c", 0, 0.6423, 0.25], ["O", "8f", 0, 0.2403, 0.5343], ["O", "8g", 0.2314, 0.5164, 0.25]], "relaxed_in": "r²SCAN", "starting_structure": "a calculated one from the Alexandria database"}, "ground_state": {"method": "r²SCAN", "program": "dft", "energy_above_hull_meV_per_atom": 42, "magnetic_order": "none"}, "notes_on_the_results": {"notes": ["The gap of these bands, 1.12 eV, is well under HSE06's with spin–orbit coupling, 2.24, so a light band's mass is probably too light."], "on_the_method": {"known_error": "These bands' gap is far from HSE06's, which our tests don't cover, and a light band's mass can then be off by a factor of two or more."}}, "run_times": {"this_property": ["r²SCAN single point with band energies, 2 runs (14 atoms, 48 k-points): 26 s (bands at 60 k-points) and 30 s (bands at 69 k-points) on 4 vCPUs (Intel Xeon).", "r²SCAN single point with band energies, 4 runs (14 atoms, 48 k-points): from 6 s (bands at 207 k-points) to 16 s (bands at 320 k-points) on 16 vCPUs (Intel Xeon), summing to 45 s.", "BoltzTraP2, band interpolation and Boltzmann transport (14 atoms, 5 bands, 552 irreducible k-points): 25 s on 4 vCPUs (AMD EPYC).", "Together these used 17 vCPU-minutes."]}}